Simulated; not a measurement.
{"formula": "CaAu6Bi2", "space_group": "P3m1", "property": "electric field gradients and quadrupole couplings", "method": {"name": "r²SCAN", "program": "dft", "known_error": "In our tests on 74 crystals, 83 quadrupole couplings of various elements lay typically 10% from the measured ones, and within 25% four times in five, though small ones can be far off."}, "notes": ["Spin–orbit coupling is left out, which can move the gradients at and beside Au and Bi. In our tests it moved some heavy elements' by next to nothing, and Bi's in Bi₂Se₃ by over half."], "caution": "Some of these results are doubtful; see the notes after them.", "structure": {"cell": {"a": 5.653, "c": 13.922}, "sites": [["Ca", "1a", 0, 0, 0], ["Ca", "1b", "1/3", "2/3", 0.3296], ["Au", "1a", 0, 0, 0.3724], ["Au", "1b", "1/3", "2/3", 0.7087], ["Au", "1c", "2/3", "1/3", 0.0416], ["Au", "3d", 0.1678, 0.8322, 0.5381], ["Au", "3d", 0.5, 0.5, 0.8766], ["Au", "3d", 0.8333, 0.1667, 0.2088], ["Bi", "1a", 0, 0, 0.7428], ["Bi", "1b", "1/3", "2/3", 0.0831], ["Bi", "1c", "2/3", "1/3", 0.4266], ["Bi", "1c", "2/3", "1/3", 0.6692]], "relaxed_in": "r²SCAN", "starting_structure": "a calculated one from the Materials Project"}, "values": {"sites": null}, "ground_state": {"method": "r²SCAN", "program": "dft", "energy_above_hull_meV_per_atom": 28, "magnetic_order": "none"}, "notes_on_the_results": {"notes": ["The gradients are for atoms at rest. Vzz is the tensor's principal value of largest size, in 10²¹ V/m², and η its asymmetry. C_Q is the size of eQVzz/h, for ²⁰⁹Bi, which has spin 9/2 and Q = −422 mb (arXiv:2503.19488). A site's number counts its element's sites in the structure's order. None is given as a value, since a gradient at Bi didn't settle.", "At Bi1, Vzz = −26.8 along c (towards a neighbouring Ca) and η = 0, so ²⁰⁹Bi has C_Q = 273 MHz and its highest NQR line at 45.6 MHz.", "The gradient at Bi2 didn't settle, since its Vzz of about +2.49 changes by 0.88 on a coarser mesh of k-points.", "At Bi3, Vzz = +12.0 along c (towards a neighbouring Bi) and η = 0, so ²⁰⁹Bi has C_Q = 122 MHz and its highest NQR line at 20.3 MHz.", "At Bi4, Vzz = −2.30 along c (towards a neighbouring Bi) and η = 0, so ²⁰⁹Bi has C_Q = 23.5 MHz and its highest NQR line at 3.91 MHz. A coarser mesh of k-points changes it by 19%.", "By Löwdin's projections, Bi1's p orbital along the axis of Vzz holds 1.23 electrons, and the two across it 1.06 each on average; Bi3's p orbital along the axis of Vzz holds 1.08 electrons, and the two across it 1.18 each on average; Bi4's p orbital along the axis of Vzz holds 1.04 electrons, and the two across it 1.03 each on average. These counts move charge from anions to cations, so they compare only between sites with like neighbours, and to about 0.03 electron. In our tests an imbalance of under 0.2 electron followed the gradient poorly.", "Vzz at other sites: Ca1 +0.07, Ca2 −0.22, Au1 −28.8, Au2 −26.2, Au3 −27.0, Au4 −26.8, Au5 −28.4, Au6 −27.1.", "At another element's site that isn't called unsure, a coarser mesh of k-points may change the gradient by up to a quarter, or by 0.04 × 10²¹ V/m² where it is small."]}, "run_times": {"this_property": ["r²SCAN single point with electric field gradients, 2 runs (18 atoms, 800 eV cutoff): 2.1 min (243 k-points) and 3.4 min (605 k-points) on 16 vCPUs (Intel Xeon).", "r²SCAN single point (18 atoms, 243 k-points): 25 s on 16 vCPUs (Intel Xeon).", "Together these used 95 vCPU-minutes."]}}